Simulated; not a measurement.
{"formula": "Sr2O(CN2)", "space_group": "R-3m", "property": "spin–orbit splittings at the band edges", "method": {"name": "r²SCAN with spin–orbit coupling", "program": "dft", "known_error": "In our tests on 11 semiconductors with no atom heavier than tellurium, r²SCAN's split-off energies were typically 5% under the measured ones (in Carrier and Wei, arXiv:cond-mat/0403409), while its gaps are usually too narrow, and its spin splittings have had only one test against measurement (Sakano et al., arXiv:1205.3005)."}, "notes": ["The bands, and so the gap, were made self-consistent with spin–orbit coupling, with no atom moved.", "The crystal has an inversion, which with time reversal keeps every level twofold, so no band's spins are split.", "Coordinates of k are in the reciprocal axes of the conventional cell.", "The remaining notes are on the crystal's structure and ground state.", "The gap in r²SCAN is typically 20 to 30% too narrow, by our tests."], "structure": {"cell": {"a": 3.806, "c": 24.217}, "sites": [["Sr", "6c", 0, 0, 0.2268], ["C", "3a", 0, 0, 0], ["O", "3b", 0, 0, 0.5], ["N", "6c", 0, 0, 0.0507]], "relaxed_in": "r²SCAN", "starting_structure": "a calculated one, made by putting other elements into a structure from the Materials Project or the Crystallography Open Database and relaxing it with the learned potential PET-OMat"}, "values": {"r²SCAN_gap_without_the_coupling_eV": 4.06, "r²SCAN_gap_with_the_coupling_eV": 4.05, "valence_top_at": "zone-boundary point k = (0, 0, 1.5)", "conduction_bottom_at": "zone-boundary point k = (0.5, 0, 0.5)", "valence_spin_splitting_meV": 0, "valence_spin_splitting_coefficient_α_eV_Å": 0, "conduction_spin_splitting_meV": 0, "conduction_spin_splitting_coefficient_α_eV_Å": 0}, "ground_state": {"method": "r²SCAN", "program": "dft", "energy_above_hull_meV_per_atom": 27, "magnetic_order": "none"}, "notes_on_the_results": {"notes": ["Without the coupling, neither edge is a threefold level that lies clear of the other bands, so no split-off energy is given."]}, "run_times": {"this_property": ["r²SCAN+SOC single point with band energies (6 atoms, 100 k-points, with a search for the band edges over many further k-points): 7 s on 16 vCPUs (AMD EPYC)."]}}